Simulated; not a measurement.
{"formula": "Y4Au3Ge", "space_group": "Pmm2", "property": "orbital make-up of the electronic states", "method": {"name": "r²SCAN, with Löwdin's projections of the states", "program": "our DFT code", "known_error": "In our tests on 61 crystals, our DFT code and VASP agreed within 0.05 eV on a centre and 1 point on a share nine times in ten, but another choice of orbitals often changes a share by 10 to 60% of itself, and typically moves a centre by 0.1 eV, or by 0.3 for an early metal's d and 0.7 for a metal's p."}, "notes": ["Our DFT code projects the states on free atoms' orbitals, made orthogonal by Löwdin's method, and our own script averages over energy, so counts and shares are approximate.", "A shell's centre is the mean energy of the middle 80% of its filled states, over all its element's atoms, and its marks are the means around their 10% and 90% points. Its count includes its share of the bonds, so a formally empty shell has one too.", "Energies are from the Fermi level, and states are counted down to −12 eV, or −17 for Y 4d, Ge 4s and Ge 4p. A shell may have gaps between its marks, so its centre is a mean and needn't be a level. Weight in a distant band can pull a mark far out, and the centre too.", "Densities of states are of both spins, and are converged to about 5%, except beside narrow peaks and in dips. Those at the Fermi level are averaged over about 0.1 eV, so beside a steep edge they take in its tail.", "The rest of the states lies in shells that aren't named, such as most elements' outer s, or in no orbital, as between the atoms. Most metals' empty p shells aren't projected on, so their neighbours' counts and shares take in part of that weight.", "The d shell of Y is wide enough to take in part of the neighbours' states, so its weight in the filled states and at the Fermi level can be too high.", "These states are calculated without spin–orbit coupling, which would split Au 5d."], "values": {"filled_shells": {"Y 4d": {"electrons_per_atom": 2.0, "centre_eV": -2.33, "lower_mark_eV": -5.9, "upper_mark_eV": -0.2}, "Au 5d": {"electrons_per_atom": 9.5, "centre_eV": -5.18, "lower_mark_eV": -5.9, "upper_mark_eV": -4.3}, "Ge 4s": {"electrons_per_atom": 1.4, "centre_eV": -8.46, "lower_mark_eV": -9.3, "upper_mark_eV": -4.4}, "Ge 4p": {"electrons_per_atom": 3.3, "centre_eV": -2.16, "lower_mark_eV": -5.2, "upper_mark_eV": -0.6}}, "states_at_the_fermi_level_per_eV_per_atom": 0.55, "mean_states_per_eV_per_atom_in_ranges_from_the_fermi_level": {"−1.5 to 0 eV": 0.56, "−0.3 to 0 eV": 0.73, "0 to 0.3 eV": 0.66, "0 to 1.5 eV": 0.75}, "shares_at_the_fermi_level_percent": {"Y 4d": 65, "Ge 4p": 6, "Au 5d": 3, "the rest": 26}, "states_at_the_fermi_level_per_eV_per_atom_of_its_element": {"Y 4d": 0.72, "Au 5d": 0.044, "Ge 4s": 0.006, "Ge 4p": 0.27}}, "structure": {"cell": {"a": 3.921, "b": 4.404, "c": 11.031}, "sites": [["Y", "1a", 0, 0, 0], ["Y", "1b", 0, 0.5, 0.2743], ["Y", "1c", 0.5, 0, 0.4964], ["Y", "1d", 0.5, 0.5, 0.7767], ["Au", "1a", 0, 0, 0.7274], ["Au", "1b", 0, 0.5, 0.5479], ["Au", "1c", 0.5, 0, 0.2208], ["Ge", "1d", 0.5, 0.5, 0.052]], "relaxed_in": "r²SCAN", "starting_structure": "a calculated one from the Alexandria database"}, "ground_state": {"method": "r²SCAN", "program": "our DFT code", "energy_above_hull_meV_per_atom": 22, "magnetic_order": "none"}, "notes_on_the_results": {"notes": ["Within 1.5 eV of the Fermi level the density of states, per eV and atom and averaged over about 0.1 eV, is highest (1.00) at +0.95 eV. Within 1.5 eV of the Fermi level it is lowest (0.27) at −1.10 eV."]}, "run_times": {"this_property": ["Our DFT code, r²SCAN single point with density of states (8 atoms, 288 k-points, 1,530-point k-mesh for the density of states): 49 s on 16 vCPUs (AMD EPYC)."]}}